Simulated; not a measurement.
{"formula": "Rb3KSb2O5", "space_group": "Cm", "property": "band gap", "method": {"name": "HSE06, without phonons or spin–orbit coupling, but for the values that name the coupling", "program": "dft", "known_error": "In our tests on crystals other than halides to which it gave 4 to 6 eV, HSE06 missed 14 measured band gaps by 0.4 eV on average, nearly always too narrow, and 28 edges of absorption by as much, either way."}, "notes": ["The change that spin–orbit coupling makes to the gap is from HSE06 made self-consistent with it."], "structure": {"cell": {"a": 10.092, "b": 6.563, "c": 7.823, "beta": 97.57}, "sites": [["Rb", "2a", 0, 0, 0], ["Rb", "2a", 0.3303, 0, 0.2878], ["Rb", "2a", 0.659, 0, 0.6458], ["K", "2a", 0.6655, 0, 0.1466], ["Sb", "2a", 0.3014, 0, 0.809], ["Sb", "2a", 1.002, 0, 0.4567], ["O", "2a", 0.113, 0, 0.687], ["O", "4b", 0.0792, 0.2254, 0.3504], ["O", "4b", 0.2758, 0.2246, 0.9566]], "relaxed_in": "r²SCAN", "starting_structure": "a calculated one from the Open Quantum Materials Database"}, "values": {"band_gap_eV": 4.07, "gap_type": "direct", "valence_top_at": "Γ", "conduction_bottom_at": "Γ", "least_direct_gap_eV": 4.07, "band_gap_with_spin_orbit_eV": 4.06, "least_direct_gap_with_spin_orbit_eV": 4.06}, "ground_state": {"method": "r²SCAN", "program": "dft", "energy_above_hull_meV_per_atom": 13, "band_gap_eV": 3.34, "band_gap_with_spin_orbit_eV": 3.33, "magnetic_order": "none"}, "run_times": {"this_property": ["HSE06 single point with band energies (11 atoms, 18 k-points, bands at 5 k-points): 18 s on 16 vCPUs (Intel Xeon).", "HSE06 single point (11 atoms, 18 k-points): 18 s on 16 vCPUs (Intel Xeon).", "HSE06+SOC single point (11 atoms, 18 k-points): 37 s on 16 vCPUs (AMD EPYC).", "Together these used 19 vCPU-minutes."]}}